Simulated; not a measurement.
{"formula": "V4GaAl", "space_group": "P4/mmm", "property": "electric field gradients and quadrupole couplings", "method": {"name": "r²SCAN", "program": "dft", "known_error": "In our tests on 74 crystals, none a known magnet or with a U, 83 quadrupole couplings lay typically 10% from the measured ones, but small ones can be far off, and in four salts with nearly degenerate d orbitals Fe's Mössbauer splittings were mostly 1.6 to 3 times too large."}, "notes": ["The gradients are for atoms at rest. Vzz is the tensor's principal value of largest size. A coupling is the size of eQVzz/h, for the isotope's tabulated quadrupole moment Q (Stone, IAEA, INDC(NDS)-0833, 2021). A site's number counts its element's sites in the structure's order.", "The gradients are those of the magnetic state, whose order, uneven filling of the orbitals or slight distortion can give a site a gradient or an asymmetry that the structure's symmetry forbids. Where it makes a site's atoms differ, the largest is given. An NQR line leaves out the hyperfine field of that order, which would split it."], "caution": "Some of these results are doubtful; see the notes after them.", "values": {"sites": {"V1": {"Vzz_1e21_V_per_m2": 0.83, "asymmetry": 0.0, "isotope": "51V", "quadrupole_coupling_size_MHz": 1.04, "highest_NQR_line_MHz": 0.224}, "V2": {"Vzz_1e21_V_per_m2": 0.27, "asymmetry": 0.0, "isotope": "51V", "quadrupole_coupling_size_MHz": 0.335, "highest_NQR_line_MHz": 0.072}, "Ga": {"Vzz_1e21_V_per_m2": -6.11, "asymmetry": 0.0, "isotope": "69Ga", "quadrupole_coupling_size_MHz": 25.3, "highest_NQR_line_MHz": 12.6}, "Al": {"Vzz_1e21_V_per_m2": -1.86, "asymmetry": 0.0, "Vzz_axis": "along c (towards a neighbouring V)", "isotope": "27Al", "quadrupole_coupling_size_MHz": 6.61, "highest_NQR_line_MHz": 1.98}}}, "structure": {"cell": {"a": 3.138, "c": 8.552}, "sites": [["V", "2g", 0, 0, 0.319], ["V", "2h", 0.5, 0.5, 0.175], ["Ga", "1a", 0, 0, 0], ["Al", "1d", 0.5, 0.5, 0.5]], "relaxed_in": "r²SCAN", "starting_structure": "a calculated one from the Open Quantum Materials Database"}, "ground_state": {"method": "r²SCAN", "program": "dft", "energy_above_hull_meV_per_atom": 65, "magnetic_order": "antiferromagnetic"}, "notes_on_the_results": {"notes": ["By Löwdin's projections, Al's p orbital along the axis of Vzz holds 0.96 electrons, and the two across it 0.83 each on average. These counts move charge from anions to cations, so they compare only between sites with like neighbours, and to about 0.03 electron. In our tests an imbalance of under 0.2 electron followed the gradient poorly.", "At V1, V2 and Ga, a coarser mesh of k-points may change the gradient by up to a quarter, or by 0.04 × 10²¹ V/m² where it is small.", "The remaining notes are on the crystal's structure and ground state.", "DFT often gives a metal weak moments that the real one lacks, so this one's may not be real."]}, "run_times": {"this_property": ["r²SCAN single point with electric field gradients, 2 runs (6 atoms, spin-polarised): 53 s (2,250 k-points) and 80 s (4,732 k-points) on 16 vCPUs (AMD EPYC).", "r²SCAN single point (6 atoms, 968 k-points, spin-polarised): 71 s on 4 vCPUs (AMD EPYC).", "Together these used 40 vCPU-minutes."]}}